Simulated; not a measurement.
{"formula": "Ba2LuIrO6", "space_group": "Fm-3m", "property": "optical response and colour of a metal", "method": {"name": "r²SCAN", "program": "dft", "known_error": "In our tests on 21 metals, its reflectance near 633 nm missed the measured one by 4 percentage points in the median, but by 19 to 28 in copper, TiN and AuAl₂, and in an earlier test by 38 in VN."}, "notes": ["The spectrum is that of independent particles, without local fields or spin–orbit coupling. The free electrons' damping isn't calculated, but taken as 0.1 eV. The transitions between bands are smeared by 0.1 eV, and their lifetimes, which would smooth peaks and dips, are left out.", "A reflectance is a flat surface's at normal incidence, and the colour is that of its mirror reflection in daylight. They and ε are means over polarisations. The film is free-standing and has that mean ε, and the sunlight is AM1.5G. The sphere is far smaller than the wavelength, and a value for a range is a mean over photon energy. The dip is the lowest clear local minimum from 390 to 750 nm, and its place is only rough.", "These are the figures of the magnetic order that is given, and can change much with that order. The plasma energy and colour can be far off if the moments are false.", "The lowest plasmon is taken as the first energy at which ε₁ rises through zero with an ε₂ under 2, or under 5 if that zero is sharp. The strongest peak of energy loss can lie far higher.", "The remaining notes are on the crystal's structure and ground state.", "Without a U, r²SCAN can turn an insulating oxide or halide with moments into a metal.", "The magnetic orders were compared without spin–orbit coupling, which is strong on Ir, and can change which is lowest.", "r²SCAN can give a metal moments that are too large, or that the real one lacks, and can choose the wrong order."], "caution": "The crystal's structure or ground state is in some doubt; see the notes after the results.", "structure": {"cell": {"a": 8.285}, "sites": [["Ba", "8c", 0.25, 0.25, 0.25], ["Lu", "4a", 0, 0, 0], ["Ir", "4b", 0.5, 0.5, 0.5], ["O", "24e", 0.2623, 0, 0]], "relaxed_in": "r²SCAN", "starting_structure": "a calculated one from the Open Quantum Materials Database"}, "values": {"unscreened_plasma_energy_of_free_electrons_eV": 1.89, "lowest_plasmon_eV": 0.95, "interband_onset_eV": null, "width_of_clear_window_above_plasmon_eV": 1.13, "reflectance_percent": {"450 nm": 22, "550 nm": 21, "633 nm": 18, "650 nm": 17}, "permittivity_at_633_nm": {"ε1": 5.9, "ε2": 0.64}, "dip_in_reflectance": {"wavelength_nm": 390, "reflectance_percent": 7}, "interband_ε2": {"0.5 eV": 1.9, "0.75 eV": 0.3, "1 eV": 0.05, "1.25 eV": 0.0, "1.5 eV": 0.0, "2 eV": 0.73, "3 eV": 1.7, "5 eV": 0.6}, "colour_CIELAB": {"L*": 54, "a*": -10, "b*": -2, "C*": 10}, "sunlight_absorbed_by_an_opaque_piece_percent": 78, "daylight_through_a_10_nm_film_percent": 75, "absorption_of_a_small_sphere_in_water_um2_per_um3": {"400 to 700 nm": 11, "700 to 1350 nm": 0.98}, "mean_interband_ε2_from_800_to_2500_nm": 0.25}, "ground_state": {"method": "r²SCAN", "program": "dft", "energy_above_hull_meV_per_atom": 0, "magnetic_order": "ferromagnetic"}, "notes_on_the_results": {"notes": ["With the transitions between bands, the lowest plasmon lies at 0.95 eV, where the mean ε₁ rises through zero and ε₂, with the free electrons' part, is 0.48.", "Up to 8 eV, the mean ε₂ of the transitions between bands has local peaks of 6.6 at 2.6 eV, 0.97 at 3.6 eV, 0.53 at 4.4 eV and 5.0 at 5.8 eV. It is already over 1 at 0.3 eV, the lowest energy that is looked at, so no onset is given. But it falls under 1 higher up. Counting only energies below 5 eV, it stays there longest from 3.14 eV, and that stretch ends at 5.09 eV. It stays under 1 from the plasmon up to 2.09 eV, which is a clear window of 1.13 eV.", "Between 0.5 and 5 eV, a small sphere of it in water absorbs with its most prominent peak at 0.76 eV, where its cross-section for each volume is 75 μm² per μm³ and ε is −3.4 + 1.1i. The sphere's plasmon needs ε₁ near −3.5 and a small ε₂.", "The remaining notes are on the crystal's structure and ground state.", "The Ir ions lie on a symmetry axis and, by a rough count from the net moment, may have their d level partly filled. Uniform strains that split it led to no clearly lower state, but no run started from a Jahn–Teller distortion that alternates from ion to ion. So r²SCAN could have missed a gap that needs such a distortion, or an order of the orbitals or charges.", "By the formula's charges, its Ir has four 5d electrons, and in an octahedron spin–orbit coupling usually leaves such an ion with no moment (J = 0). So the real crystal may well have no moments on Ir, and no order of them. In our tests K₂OsBr₆ and Ba₂YIrO₆ kept their moments even with the coupling, though both are really non-magnetic (Warzanowski et al., doi:10.1103/PhysRevB.108.125120, 2023; and Hammerath et al., arXiv:1707.06027, 2017)."]}, "run_times": {"this_property": ["r²SCAN single point with independent-particle optics (10 atoms, 1,024 k-points, 65 empty bands, spin-polarised): 53 min on 4 vCPUs (AMD EPYC)."]}}